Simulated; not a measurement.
{"formula": "Co4BP3", "space_group": "Pm", "property": "Bader charges", "method": {"name": "r²SCAN, with Bader's analysis of the density", "program": "our DFT code", "known_error": "In our tests on over 100 crystals, our DFT code's and VASP's mean charges of an element differed by 0.01 e in the median, and by about 0.3 e at most, in perchlorates, where our DFT code's match a calculation with all the electrons."}, "notes": ["Sites are numbered by element in the order of the structure's list, and are given only where an element's atoms differ by 0.05 e or more.", "A Bader charge is not an oxidation state: in a salt it's usually smaller, and in an alloy it also counts how the atoms share the space.", "Our own script averages the atoms' charges, and gives any maximum of the density on a bond between two like atoms of a non-metal or metalloid to those atoms.", "Electrons between the atoms, as in an electride, count as an atom's unless the density has a maximum there.", "The remaining notes are on the crystal's structure and ground state.", "r²SCAN puts the magnetic metals Cr, Fe and Co too low in energy beside many of their compounds, so one that has been made can seem unstable, most of all where that element is among its competing phases."], "structure": {"cell": {"a": 4.873, "b": 3.117, "c": 5.492, "beta": 90.39}, "sites": [["Co", "1a", 0, 0, 0], ["Co", "1a", 0.4953, 0, 0.8911], ["Co", "1b", -0.0019, 0.5, 0.3919], ["Co", "1b", 0.4908, 0.5, 0.4853], ["B", "1a", 0.3042, 0, 0.264], ["P", "1a", 0.8027, 0, 0.61], ["P", "1b", 0.1823, 0.5, 0.77], ["P", "1b", 0.6631, 0.5, 0.1251]], "relaxed_in": "r²SCAN", "starting_structure": "a calculated one from the Open Quantum Materials Database"}, "values": {"mean_charges_e": {"Co": 0.17, "B": -0.14, "P": -0.19}, "charges_of_unlike_sites_e": {"Co1": 0.19, "Co2": 0.16, "Co3": 0.2, "Co4": 0.14}, "mean_basin_volumes_Å3": {"Co": 9.4, "B": 8.6, "P": 12.4}}, "ground_state": {"method": "r²SCAN", "program": "our DFT code", "energy_above_hull_meV_per_atom": 75, "magnetic_order": "none"}, "run_times": {"this_property": ["Our DFT code, r²SCAN single point with Bader charges (8 atoms, 1,000 k-points): 21 s on 16 vCPUs (AMD EPYC)."]}}